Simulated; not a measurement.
{"formula": "La3Pd20Ge6", "space_group": "Fm-3m", "property": "electric field gradients and quadrupole couplings", "method": {"name": "r²SCAN", "program": "our DFT code", "known_error": "In our tests on 74 crystals, 83 quadrupole couplings of various elements lay typically 10% from the measured ones, and within 25% four times in five, though small ones can be far off."}, "notes": ["The gradients are for atoms at rest. Vzz is the tensor's principal value of largest size. A coupling is the size of eQVzz/h, for the isotope's tabulated quadrupole moment Q (Stone, IAEA, INDC(NDS)-0833, 2021). A site's number counts its element's sites in the structure's order."], "caution": "Some of these results are doubtful; see the notes after them.", "structure": {"cell": {"a": 12.541}, "sites": [["La", "4a", 0, 0, 0], ["La", "8c", 0.25, 0.25, 0.25], ["Pd", "32f", 0.3841, 0.3841, 0.3841], ["Pd", "48h", 0, 0.1747, 0.1747], ["Ge", "24e", 0.2675, 0, 0]], "relaxed_in": "r²SCAN", "starting_structure": "a calculated one from the Alexandria database"}, "values": {"sites": {"La1": {"Vzz_1e21_V_per_m2": 0.0}, "La2": {"Vzz_1e21_V_per_m2": 0.0}, "Pd1": {"Vzz_1e21_V_per_m2": 7.66, "asymmetry": 0.0, "isotope": "105Pd", "quadrupole_coupling_size_MHz": 122, "highest_NQR_line_MHz": 36.7}, "Pd2": {"Vzz_1e21_V_per_m2": 1.59, "asymmetry": 0.65, "isotope": "105Pd", "quadrupole_coupling_size_MHz": 25.4, "highest_NQR_line_MHz": 7.12}, "Ge": {"Vzz_1e21_V_per_m2": 3.64, "asymmetry": 0.0, "Vzz_axis": "along ⟨100⟩", "isotope": "73Ge", "quadrupole_coupling_size_MHz": 17.3, "highest_NQR_line_MHz": 2.88}}}, "ground_state": {"method": "r²SCAN", "program": "our DFT code", "energy_above_hull_meV_per_atom": 0, "magnetic_order": "none"}, "notes_on_the_results": {"notes": ["Among the atoms of Ge, Vzz lies along 3 different directions.", "By Löwdin's projections, Ge's p orbital along the axis of Vzz holds 0.93 electrons, and the two across it 1.02 each on average. These counts move charge from anions to cations, so they compare only between sites with like neighbours, and to about 0.03 electron. In our tests an imbalance of under 0.2 electron followed the gradient poorly.", "The gradient at Pd1 and Pd2 is what is left of large parts that cancel. In our repeats of gradients over 0.3 × 10²¹ V/m² that passed our other checks, our DFT code's and VASP's sizes differed by over a quarter at 3 of 36 sites of Pd and 12 of 55 of Pt.", "At Pd1 and Pd2, a coarser mesh of k-points may change the gradient by up to a quarter, or by 0.04 × 10²¹ V/m² where it is small."]}, "run_times": {"this_property": ["Our DFT code, r²SCAN single point with electric field gradients (29 atoms, 6×6×6 k-mesh): 25 s on 16 vCPUs (Intel Xeon).", "Our DFT code, r²SCAN single point with electric field gradients (29 atoms, 5×5×5 k-mesh): 47 s on 4 vCPUs (Intel Xeon).", "Our DFT code, r²SCAN single point (29 atoms, 6×6×6 k-mesh): 27 s on 16 vCPUs (Intel Xeon).", "Together these used 17 vCPU-minutes."]}}